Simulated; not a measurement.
{"formula": "CaIn(BO3)2", "space_group": "R-3", "property": "magnetic ordering temperature, exchange couplings and magnons", "method": {"name": "r²SCAN linear response, with a classical Monte Carlo", "program": "The DFT code and UppASD 6.0.2"}, "notes": ["These values belong to the calculated collinear order, which may well not be the real one, and another order would have others.", "The spins are turned slightly, with all the electrons free to relax, and the energy is mapped on E = −Σ J e·e over pairs of unit vectors, so a positive J favours parallel spins.", "The Curie–Weiss temperature is much rougher than an ordering temperature, and can have the wrong sign where couplings compete.", "A coupling's neighbours are the number of such pairs that an atom of its first site has, on average.", "The remaining notes are on the crystal's structure and ground state.", "r²SCAN can give a metal moments that are too large, or that the real one lacks, and can choose the wrong order."], "caution": "Some of these results are doubtful; see the notes after them.", "structure": {"cell": {"a": 4.917, "c": 16.561}, "sites": [["Ca", "3a", 0, 0, 0], ["In", "3b", 0, 0, 0.5], ["B", "6c", 0, 0, 0.2427], ["O", "18f", 0.0165, 0.2859, 0.2443]], "relaxed_in": "r²SCAN", "starting_structure": "a calculated one from the Alexandria database"}, "values": {"curie_temperature_K": 87, "mean_field_temperature_K": 147, "curie_weiss_temperature_K": 147, "model_keeps_the_order": true, "magnon_bandwidth_meV": 651, "spin_wave_stiffness_meV_Å2": 347, "exchange_stiffness_pJ_per_m": 1.2, "mean_spins_with_what_they_induce_μB": {"O": 0.17}, "chief_couplings": [{"pair": "O–O", "distance_Å": 2.37, "neighbours": 2, "J_meV": 11.8}, {"pair": "O–O", "distance_Å": 3.01, "neighbours": 2, "J_meV": 1.5}, {"pair": "O–O", "distance_Å": 3.01, "neighbours": 1, "J_meV": 1.1}, {"pair": "O–O", "distance_Å": 3.1, "neighbours": 2, "J_meV": 0.13}, {"pair": "O–O", "distance_Å": 3.2, "neighbours": 2, "J_meV": 1.1}, {"pair": "O–O", "distance_Å": 3.23, "neighbours": 1, "J_meV": 0.33}, {"pair": "O–O", "distance_Å": 3.48, "neighbours": 2, "J_meV": -0.07}, {"pair": "O–O", "distance_Å": 4.32, "neighbours": 1, "J_meV": 1.0}, {"pair": "O–O", "distance_Å": 4.62, "neighbours": 1, "J_meV": 0.6}, {"pair": "O–O", "distance_Å": 4.92, "neighbours": 2, "J_meV": 1.1}, {"pair": "O–O", "distance_Å": 4.92, "neighbours": 4, "J_meV": 0.0}, {"pair": "O–O", "distance_Å": 5.35, "neighbours": 2, "J_meV": 1.0}]}, "ground_state": {"method": "r²SCAN", "program": "dft", "energy_above_hull_meV_per_atom": 107, "magnetic_order": "ferromagnetic", "kind_of_order_is_decided_in_this_method": false}, "notes_on_the_results": {"notes": ["No d or f shell in it has a moment of over 0.25 μB, so the model takes the atoms with the largest moments for its spins. Such moments needn't act as rigid spins, so its temperatures may be far off.", "An oxide or a halide without a gap is often a false metal, whose couplings can be far from the real crystal's.", "In this calculation it is a metal.", "All of one atom's couplings add up to: O +38.1 meV. The model fades them out between 12 and 24 Å, and each sum is of the faded ones, though the chief couplings are given whole.", "In the model this order is stable against every small turn, so no spiral, canting or other order lies lower.", "In one direction its order has next to no stiffness, since its layers or chains are hardly coupled or since couplings cancel, and a lone layer or chain of such spins never quite orders. So the Monte Carlo's figure is only an estimate: the temperature at which the order spreads across the finite sample that was simulated, or across one of its layers. Whether and where the real crystal orders would depend on its anisotropy and on quantum fluctuations, which are left out.", "The magnons are from linear spin-wave theory without anisotropy. Their stiffness is the geometric mean of three principal values that run from 85 to 700 meV Å². The higher magnons would be broadened by the electrons' spin flips. The model holds these small moments at a fixed size, so its magnons may be far off.", "The response is on a k-mesh of 800 points, with a smearing of 0.1 eV.", "Moments this small change their size as they turn, which the model leaves out, so the temperatures may be wrong by a factor of two or more.", "A metal's distant couplings converge slowly. In our test on 142 metals of up to 16 atoms, by the force theorem, a k-mesh 1.5 times as fine, with the couplings faded out by 36 Å, changed the mean-field temperature by a median 1%. It changed those stiffnesses and magnon speeds that we would give as values by a median 3%, and one in ten by over 14%, and it reversed the order's stability against small turns in 9 of the metals.", "The remaining notes are on the crystal's structure and ground state.", "The magnetic order is undecided, since a rougher run with opposed spins, which are slight within the atomic spheres, ended near or below parallel spins and wasn't followed up.", "The crystal's carriers and moments are those of holes in its anions' p bands. A functional without exact exchange spreads such holes too far, and so can a hybrid on the same symmetric structure. A real crystal would probably trap them, on single anions or in bonds between two, and not be a magnetic metal."]}, "run_times": {"this_property": ["r²SCAN single point (10 atoms, 196 k-points, spin-polarised, light settings): 9 s on 4 vCPUs (AMD EPYC).", "r²SCAN single point with exchange couplings (10 atoms, 800 k-points, spin-polarised): 9.6 min on 8 vCPUs (Intel Xeon).", "UppASD, classical Heisenberg Monte Carlo temperature scan with the model's ground state and spin waves (6 spins and 8,997 couplings per cell, supercells of some thousands of spins): 7.1 min on 2 vCPUs (AMD EPYC).", "Together these used 91 vCPU-minutes."]}}